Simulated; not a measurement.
{"formula": "K2UO2Br4", "space_group": "C2/m", "property": "refractive index and optical absorption", "method": {"name": "r²SCAN+rVV10 by independent particles, moved to HSE06's gap, without excitons, local fields, phonons or spin–orbit coupling", "program": "dft", "known_error": "In our tests on 54 crystals with direct gaps over 1.2 eV, it missed the refractive index measured below the gap by 3% on average, while Abbe numbers were about a quarter too high, and absorption near the edge was often only half the measured."}, "notes": ["With an empty 5f shell, the real absorption can begin far under HSE06's gap. UO₃'s begins about 1 eV under it (Wei et al., Chem. Sci. 16, 6744, 2025), and uranyl salts absorb from 2.5 eV (Skrodzki et al., Sci. Rep. 8, 11629, 2018), though our HSE06 gives UO₂F₂ a gap of 5.0 eV. If p, d or f levels of uranium form a band edge, spin–orbit coupling mixes them, which can brighten a weak or forbidden transition, though not one that parity forbids, and can shrink the spread between polarisations. r²SCAN+rVV10 misplaces the f levels of uranium, so the transitions from or to them are unreliable.", "The onsets share the error of HSE06's gap.", "Coordinates of k are in the reciprocal axes of the conventional cell.", "The remaining notes are on the crystal's structure and ground state.", "Where empty 5f levels set the gap, that in r²SCAN+rVV10 can be far narrower than a hybrid functional's, and we haven't tested it against measurement.", "With spin–orbit coupling a gap in r²SCAN+rVV10 is usually too narrow, so it needn't be nearer the real one than the gap without."], "caution": "Some of these results are doubtful; see the notes after them.", "values": {"refractive_index_at_long_wavelengths": 1.79, "electronic_permittivity": 3.21, "refractive_index_at_589_nm": 1.84, "refractive_index_at_589_nm_by_polarisation": {"at 42° from c": 1.77, "at 39° from a": 1.85, "along b": 1.9}, "birefringence_at_long_wavelengths": 0.087, "birefringence_at_589_nm": 0.127, "abbe_number": 20, "onset_of_direct_absorption_at_1_per_μm_eV": 3.6, "onset_above_band_gap_eV": 0.14, "onset_of_direct_absorption_at_10_per_μm_eV": 3.67, "direct_absorption_at_589_nm_per_μm": 0, "efficiency_of_an_ideal_solar_cell_0.5_μm_thick_by_direct_absorption_percent": 0.9}, "structure": {"cell": {"a": 11.574, "b": 7.823, "c": 5.583, "beta": 93.24}, "sites": [["K", "4i", 0.3471, 0, 0.726], ["U", "2a", 0, 0, 0], ["O", "4i", 0.113, 0, 0.2264], ["Br", "8j", 0.1179, 0.2627, 0.7632]], "relaxed_in": "r²SCAN+rVV10", "starting_structure": "a calculated one, made by putting other elements into a structure from the Materials Project or the Crystallography Open Database and relaxing it with the learned potential PET-OMat"}, "ground_state": {"method": "r²SCAN+rVV10", "program": "dft", "energy_above_hull_meV_per_atom": 0, "magnetic_order": "none"}, "notes_on_the_results": {"notes": ["Every transition is moved up by 1.30 eV, which makes the least direct gap 3.49 eV, as in HSE06. The band gap in HSE06 is 3.46 eV, and without phonons nothing is absorbed between the two.", "The transition across r²SCAN+rVV10's least direct gap, at a point near k = (0.22, 0, 0.39), is forbidden or nearly so: its Kane energy 2|p|²/m is under 0.01 eV. No transition at that point up to 3.0 eV higher has a mean Kane energy of 1 eV.", "Some polarisation reaches 1 per μm at 3.59 eV, and at 3.67 eV all of them do, a spread of 0.08 eV. The first polarisation lies at 36° from a and the last at 45° from c, 84° apart.", "Up to 10 eV, the mean ε₂, smoothed by 0.1 eV, has 6 peaks, of which the lowest in energy and the most prominent are 1.6 at 3.9 eV, 1.3 at 5.4 eV, 1.9 at 7.5 eV and 5.4 at 9.2 eV.", "Spin–orbit coupling, which is left out, narrows the least direct gap by 0.27 eV, and may move the onsets by as much.", "A uranyl group also absorbs light from about 2.5 eV (Skrodzki et al., 2018, Sci. Rep. 8, 11629), by an excitation within the group, which a band gap leaves out."]}, "run_times": {"this_property": ["HSE06 single point with band energies (9 atoms, 36 k-points, bands at 6 k-points): 73 s on 16 vCPUs (AMD EPYC).", "r²SCAN+rVV10 single point with independent-particle optics (9 atoms, 72 k-points, 36-point k-mesh for the optics, 94 bands, k·p interpolation between the k-points): 42 s on 4 vCPUs (Intel Xeon).", "r²SCAN+rVV10 single point with independent-particle optics (9 atoms, 72 k-points, 1 k-point for the optics, 29 empty bands): 19 s on 4 vCPUs (AMD EPYC).", "Together these used 24 vCPU-minutes."]}}